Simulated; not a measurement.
{"formula": "FeTiO3", "space_group": "Pnma", "property": "Bader charges", "method": {"name": "r²SCAN+U (U = 2.5 eV on Fe and 1.4 eV on Ti), with Bader's analysis of the density", "program": "our DFT code", "known_error": "In our tests on over 100 crystals, our DFT code's and VASP's mean charges of an element differed by 0.01 e in the median, and by about 0.3 e at most, in perchlorates, where our DFT code's match a calculation with all the electrons."}, "notes": ["A Bader charge is not an oxidation state: in a salt it's usually smaller, and in an alloy it also counts how the atoms share the space.", "Our own script averages the atoms' charges, and gives any maximum of the density on a bond between two like atoms of a non-metal or metalloid to those atoms.", "The remaining notes are on the crystal's structure and ground state.", "In our tests on oxides, the gap in r²SCAN with a U missed measured ones by 0.5 eV on average, and was about as often too wide as too narrow.", "r²SCAN+U can choose the wrong magnetic order, or give one to a crystal that really has none."], "caution": "The crystal's structure or ground state is in some doubt; see the notes after the results.", "values": {"mean_charges_e": {"Fe": 1.48, "Ti": 2.4, "O": -1.29}, "mean_basin_volumes_Å3": {"Fe": 9.6, "Ti": 6.7, "O": 11.5}}, "structure": {"cell": {"a": 5.224, "b": 7.477, "c": 5.193}, "sites": [["Fe", "4c", 0.0374, 0.25, 0.5108], ["Ti", "4a", 0, 0, 0], ["O", "4c", 0.4395, 0.25, 0.6056], ["O", "8d", 0.1794, 0.5573, 0.6743]], "relaxed_in": "r²SCAN+U (U = 2.5 eV on Fe and 1.4 eV on Ti)", "starting_structure": "a calculated one from the Open Quantum Materials Database"}, "ground_state": {"method": "r²SCAN+U", "program": "our DFT code", "energy_above_hull_meV_per_atom": 63, "magnetic_order": "antiferromagnetic"}, "notes_on_the_results": {"notes": ["The remaining notes are on the crystal's structure and ground state.", "The crystal lies 63 meV per atom above another structure of this formula, one from the Materials Project in space group P-1."]}, "run_times": {"this_property": ["Our DFT code, r²SCAN+U single point with Bader charges (20 atoms, 200 k-points, spin-polarised): 25 s on 16 vCPUs (AMD EPYC)."]}}